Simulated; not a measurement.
{"defect": "interstitial H", "place": "2.2 Å into the Si₀.₇₅Ge₀.₂₅ from interface 1, strained Si₀.₇₅Ge₀.₂₅(110) under SiO₂", "stack": "SiO₂ on strained Si₀.₇₅Ge₀.₂₅(110)", "series": ["interstitial H in a stack of SiO₂ on strained Si₀.₇₅Ge₀.₂₅(110), by its depth at interface 1, strained Si₀.₇₅Ge₀.₂₅(110) under SiO₂"], "model": "The clean cell has 231 atoms and is 10.9 × 11.5 Å in the plane. It repeats 19 Å of Si₀.₇₅Ge₀.₂₅ and 12 Å of amorphous SiO₂, with no vacuum. In the plane the Si₀.₇₅Ge₀.₂₅ has r²SCAN's lattice constant of Si (a = 5.444 Å). The alloy has its share of Ge in each plane, at random, but its atoms that bond to the film's anions are all Si, and so are those that bear H. Its band edges are those of a 16-atom cell, which in r²SCAN lay within 0.06 eV (about 10% of the gap) of the mean of six random 64-atom ones. The film is one small, fully bonded network of about 2.3 g/cm³, which stands in for the glass. The channel's atoms with one, two and three bonds to O number 10, 1 and 0 at interface 1, and 10, 0 and 0 at interface 2. The cell has the bonds of a model of SiO₂ on Si(110). That is one of 48 networks that were annealed by switching bonds under a model of springs, with six H atoms on chosen sorts of site. The learned potential PET-MAD relaxed the lowest, and r²SCAN chose among eight for a low energy, a clean gap, a small field in the channel and a usual density. The cell was aged until 47 anneals and pushes with PET-MAD proposed nothing that r²SCAN put 0.01 eV lower. r²SCAN then relaxed its atoms and its period. A real interface has many local structures, and this is only one.", "method": "Plane-wave PAW DFT in our DFT code, with waves that fade out about a cutoff of 510 eV and end at 561, the one k-point (¼, ¼, ¼) and 0.01 eV of Gaussian smearing. The meta-GGA r²SCAN and the screened hybrid HSE06 each relaxed all the atoms, at a fixed lattice. The learned potential PET-MAD, which knows no charge, relaxed 70 starts near this site and proposed 32 forms. Rough neutral single points, and then the relaxed states' orbitals, suggested which charges could be stable with the Fermi level between about -1.6 and 2.5 eV on HSE06's scale below. No charge past ±4 was tried, nor past ±2 in a cell that differs from the clean one only by an O atom or an added H. r²SCAN relaxed the likeliest forms, and some that were built by rule, with the charge +1, 0 or −1. In each charge that it held, it also relaxed any new form among the lowest two that another learned potential found from those forms and 32 or more distortions. That search had two rounds, whose starts and forms are counted together, repeats included. The second had more and other distortions, and handed up to twice as many forms to r²SCAN. HSE06 relaxed the lowest of them and further starts, with the charge +1, 0 or −1. Each charge's lowest state was then solved again, in every functional, with a free spin and a search for lower electronic states. A charge counts only if it stays at the defect. Its periodic images are removed by this study's own solution of Komsa and Pasquarello's model, with a Gaussian charge and a fitted dipole between layers of calculated permittivity, lined up at the far atoms. As a check, HSE06 relaxed each state again in a cell of twice the area, without that search. A layer's band edges are calculated apart, in the same functional on a k-mesh, and lined up by the potential at its inner atoms. They are the bulk material's, and lack a thin layer's confinement, though a monolayer's are those of the lone sheet. A crystal's have r²SCAN's shift from spin–orbit coupling, which nothing else has, and a glass's lie in the tails of its bands. No energy has vibrations or temperature.", "known_errors": "Against 10 measured levels of dangling bonds at Si and SiC under SiO₂, HSE06 was 0.58 eV off on average (28% of the gap). That failed our check, as it did no better between like cases than predicting no change. On Si its +1/0 levels were on average 0.31 eV too low (28%), and its 0/−1 levels 0.13 eV too high (12%). On SiC those of a C adatom over a second-layer C, which may not be the measured centre, were 2.01 eV too high (62%). Against 46 measured levels of main-group defects in bulk crystals, placed in the middle of such stacks' channels, HSE06 gave a value for 43, and was 0.13 eV off on average (7% of the gap). That missed our marks, but beat predicting no change between like cases. Against 24 measured levels of transition metals placed likewise, HSE06 was 0.18 eV off on average (13% of the gap). That passed our check. Against 9 measured levels in insulators, which are less surely assigned, HSE06 gave a value for 7, and was 0.54 eV off on average (8% of the insulator's calculated gap), mostly too low. That missed our marks, but beat predicting no change between like cases. Against 36 measured valence offsets at insulators, HSE06 was 0.73 eV off on average (36% of their size), mostly too low. That missed our marks, but beat predicting no change between like cases. HSE06's isotropic hyperfine couplings were a median of 22% from 9 measured ones. That missed our marks, but beat predicting no change between like cases. A 4×4 k-mesh moved r²SCAN's formation energies of seven defects by up to 0.03 eV (about 1%) in a stack on Si that is 12 Å wide, and a Si vacancy's by 0.18 eV (about 5%) in one of 11 Å. The search for forms had one round unless the method says two, and it can miss a lower one, above all in a glass. After one round, a harder search put some charge over 0.1 eV lower in r²SCAN in 18 of 70 random defects, by 0.55 eV on average (19% of those formation energies) and up to 1.3. After two, a third round did so in 8 of 50 others, by 0.47 eV on average (23% of those formation energies) and up to 1.0. A state with fewer than two unpaired electrons had our DFT code's light search for lower electronic states, and its standard one lowered none of 180 such states. In 139 defects, VASP's r²SCAN levels on the same structures differed by 0.02 eV on average (0.8% of the first layer's HSE06 gap).", "conventions": "Edges, levels and orbitals count from each functional's own valence edge of Si₀.₇₅Ge₀.₂₅, where that layer comes nearest to the defect. A formation energy has the Fermi level there, and exchanges atoms with H₂ molecules. Atoms keep their numbers in the clean stack. The near atoms' places count from the defect's centre, with z across the layers. Each is at its periodic image nearest that, so a bond may cross the cell's edge. An IAO charge is an atom's charge in our DFT code's intrinsic atomic orbitals. A distortion includes any shift of whole layers against each other, which so small a cell can exaggerate.", "band_edges_eV": {"HSE06": {"Si₀.₇₅Ge₀.₂₅": {"valence": 0.0, "conduction": 0.9}, "amorphous SiO₂": {"valence": -3.81, "conduction": 3.66}}, "HISS": {"Si₀.₇₅Ge₀.₂₅": {"valence": 0.0, "conduction": 1.16}, "amorphous SiO₂": {"valence": -4.32, "conduction": 4.22}}, "TASK": {"Si₀.₇₅Ge₀.₂₅": {"valence": 0.0, "conduction": 0.82}, "amorphous SiO₂": {"valence": -3.56, "conduction": 4.94}}, "r²SCAN": {"Si₀.₇₅Ge₀.₂₅": {"valence": 0.0, "conduction": 0.55}, "amorphous SiO₂": {"valence": -3.21, "conduction": 3.15}}, "G₀W₀ from HSE06, in the bulk crystal, on HSE06's scale, with no like correction to the defect's levels": {"known_error": "G₀W₀'s edges aren't shown to be better than the hybrids'. It has no vertex terms or vibrations, its gap of Si is 1.41 eV, or 26% over the 1.12 measured at room temperature, and a start from r²SCAN made seven crystals' gaps 6 to 15% narrower.", "Si₀.₇₅Ge₀.₂₅": {"valence": -0.55, "conduction": 0.61}}}, "lowest held charges as the Fermi level rises through the gap of Si₀.₇₅Ge₀.₂₅": {"HSE06": ["+1", "0", "−1"], "HISS": ["+1", "0", "−1"], "TASK": ["+1", "0", "−1"], "r²SCAN": ["+1", "0", "−1"]}, "charge_transition_levels": [{"charges": "+1/0", "eV": {"HSE06": 0.34, "HISS": 0.52, "TASK": 0.12, "r²SCAN": 0.08}, "against Si₀.₇₅Ge₀.₂₅": {"in the gap": ["HSE06", "HISS", "TASK", "r²SCAN"]}, "in_HSE06": {"both_charges_can_be_the_lowest": true, "mass_weighted_distortion_angstrom_root_u": 13.1, "note": "The two charges differ in their bonds, so the distortion and any relaxation energy include that rebonding, which may have a barrier.", "from the edges of Si₀.₇₅Ge₀.₂₅, eV": {"over_valence": 0.34, "under_conduction": 0.55}, "from the edges of amorphous SiO₂, eV": {"over_valence": 4.15, "under_conduction": 3.32}, "at the fixed atoms of charge +1": {"vertical_level_eV": 1.0, "relaxation_energy_eV": 0.66}, "at the fixed atoms of charge 0": {"vertical_level_eV": -0.12, "relaxation_energy_eV": 0.46}, "eV in a cell of twice the area": 0.35}}, {"charges": "0/−1", "eV": {"HSE06": 0.67, "HISS": 0.98, "TASK": 0.68, "r²SCAN": 0.54}, "against Si₀.₇₅Ge₀.₂₅": {"in the gap": ["HSE06", "HISS", "TASK", "r²SCAN"]}, "in_HSE06": {"both_charges_can_be_the_lowest": true, "mass_weighted_distortion_angstrom_root_u": 3.5, "from the edges of Si₀.₇₅Ge₀.₂₅, eV": {"over_valence": 0.67, "under_conduction": 0.23}, "from the edges of amorphous SiO₂, eV": {"over_valence": 4.48, "under_conduction": 2.99}, "at the fixed atoms of charge 0": {"vertical_level_eV": 1.08, "relaxation_energy_eV": 0.42}, "at the fixed atoms of charge −1": {"vertical_level_eV": 0.18, "relaxation_energy_eV": 0.48}, "eV in a cell of twice the area": 0.69}}], "U = E(q+1) + E(q−1) − 2E(q), in eV, by q": {"0": {"HSE06": 0.33, "HISS": 0.46, "TASK": 0.56, "r²SCAN": 0.46}}, "charge_states": [{"charge": "+1", "formation_energy_eV": {"HSE06": 0.8, "HISS": 0.59, "r²SCAN": 0.98}, "in_HSE06": {"net_spin_moment_mu_B": 0, "atoms": [{"atom": "H232", "bonds_angstrom": {"Si116": 1.632, "Si108": 1.65}, "bond_angles_degrees": [166.0], "iao_charge": -0.16}, {"atom": "Si108", "bonds_angstrom": {"H232": 1.65, "Si107": 2.32, "Si96": 2.324, "Ge106": 2.375}, "bond_angles_degrees": [98.3, 105.3, 107.1, 113.0, 114.2, 116.9], "iao_charge": 0.23, "iao_charge_in_the_clean_stack": -0.03}, {"atom": "Si116", "bonds_angstrom": {"O176": 1.622, "H232": 1.632, "Si114": 2.319, "Si115": 2.394}, "bond_angles_degrees": [95.7, 104.7, 104.7, 105.3, 119.2, 124.2], "iao_charge": 0.74, "iao_charge_in_the_clean_stack": 0.51}], "new_bonds_angstrom": {"Si108–H232": 1.65, "Si116–H232": 1.63}, "broken_bonds_angstrom": {"Si108–Si116": 3.26}, "largest_move_of_a_host_atom_angstrom": {"within 5 Å": 0.46, "beyond": 0.26}, "included_correction_for_periodic_images_eV": 0.04, "near_atoms_angstrom": {"Si111": [-0.02, 1.35, 1.29], "Si102": [1.25, 1.39, -0.69], "Si115": [-1.56, -0.39, 1.5], "H232": [0.55, -2.29, 0.47], "Si107": [2.67, -0.46, -0.71], "Si104": [-2.79, -0.51, -0.54], "Si108": [1.44, -2.42, -0.91], "Si92": [-0.07, 1.39, -2.62], "Si93": [-1.47, -0.5, -2.54], "O170": [0.95, 1.29, 2.61], "Si116": [-0.48, -2.51, 1.71], "Si96": [-0.1, -2.4, -2.64], "Si110": [-1.37, 3.28, 1.28], "O193": [3.01, -0.34, 2.62], "Si155": [1.94, 0.43, 3.55], "O176": [0.46, -2.8, 3.01], "Si118": [3.92, -0.47, 1.26], "Si114": [-1.51, -4.54, 1.27], "Ge106": [2.66, -4.46, -0.77]}}, "change of HSE06's formation energy in a cell of twice the area, eV": 0.01, "higher_forms_without_the_electronic_search": {"HSE06": [{"eV_higher": 0.1, "net_spin_moment_mu_B": 0, "new_bonds_angstrom": {"Si102–H232": 1.71, "Si111–O227": 1.62, "Si115–H232": 1.73}, "broken_bonds_angstrom": {"Si102–Si111": 4.04, "Si115–O227": 3.2}}], "r²SCAN": [{"eV_higher": 0.04, "net_spin_moment_mu_B": 0, "new_bonds_angstrom": {"Si102–H232": 1.71, "Si111–O227": 1.63, "Si115–H232": 1.74}, "broken_bonds_angstrom": {"Si102–Si111": 4.03, "Si115–O227": 3.21}}, {"eV_higher": 0.16, "net_spin_moment_mu_B": 0, "new_bonds_angstrom": {"Si104–H232": 1.62, "Si115–H232": 1.61}, "broken_bonds_angstrom": {"Si104–Si115": 3.21}}, {"eV_higher": 0.26, "net_spin_moment_mu_B": 0, "new_bonds_angstrom": {"Si103–H232": 1.6, "Si114–H232": 1.59}, "broken_bonds_angstrom": {"Si103–Si114": 3.08}}, {"eV_higher": 0.34, "net_spin_moment_mu_B": 0, "new_bonds_angstrom": {"Si103–H232": 1.59, "Ge105–H232": 1.67}, "broken_bonds_angstrom": {"Si103–Ge105": 3.2}}, {"eV_higher": 0.39, "net_spin_moment_mu_B": 0, "new_bonds_angstrom": {"Ge87–H232": 1.7, "Si103–H232": 1.56}, "broken_bonds_angstrom": {"Ge87–Si103": 3.09}}, {"eV_higher": 0.44, "net_spin_moment_mu_B": 0, "new_bonds_angstrom": {"Si97–H232": 1.58, "Si103–H232": 1.59}, "broken_bonds_angstrom": {"Si97–Si103": 2.91}}, {"eV_higher": 0.66, "net_spin_moment_mu_B": 0, "new_bonds_angstrom": {"Si103–H232": 1.5, "Si114–O176": 1.65}, "broken_bonds_angstrom": {"Si103–Si114": 3.67, "Si116–O176": 2.82}}]}}, {"charge": "0", "formation_energy_eV": {"HSE06": 1.14, "HISS": 1.11, "r²SCAN": 1.07}, "in_HSE06": {"net_spin_moment_mu_B": 1, "atoms": [{"atom": "H232", "bonds_angstrom": {"Si115": 1.526}, "iao_charge": -0.1}, {"atom": "Si102", "bonds_angstrom": {"Si107": 2.32, "Si92": 2.335, "Ge101": 2.384}, "bond_angles_degrees": [109.0, 110.7, 113.5], "iao_charge": -0.01, "iao_charge_in_the_clean_stack": -0.04}, {"atom": "Si111", "bonds_angstrom": {"O170": 1.629, "O227": 1.634, "Si115": 2.317, "Si110": 2.381}, "bond_angles_degrees": [105.6, 107.9, 109.2, 109.7, 110.9, 113.5], "iao_charge": 1.1, "iao_charge_in_the_clean_stack": 0.55}, {"atom": "Si115", "bonds_angstrom": {"H232": 1.526, "Si111": 2.317, "Si104": 2.329, "Si116": 2.357}, "bond_angles_degrees": [91.7, 97.5, 98.9, 117.3, 118.3, 121.0], "iao_charge": -0.07, "iao_charge_in_the_clean_stack": 0.5}, {"atom": "O227", "bonds_angstrom": {"Si154": 1.62, "Si111": 1.634}, "bond_angles_degrees": [138.5], "iao_charge": -0.91, "iao_charge_in_the_clean_stack": -0.9}], "new_bonds_angstrom": {"Si111–O227": 1.63, "Si115–H232": 1.53}, "broken_bonds_angstrom": {"Si102–Si111": 3.92, "Si115–O227": 3.25}, "largest_move_of_a_host_atom_angstrom": {"within 5 Å": 1.44, "beyond": 0.78}, "hirshfeld_spins": {"Si102": 0.47}, "hyperfine_couplings_MHz": [{"atom": "Si102", "isotope": "Si-29", "isotropic": -351.7, "principal_values": [-470.5, -293.9, -290.7]}, {"atom": "Si115", "isotope": "Si-29", "isotropic": -40.6, "principal_values": [-60.3, -30.9, -30.5]}, {"atom": "Ge89", "isotope": "Ge-73", "isotropic": -18.1, "principal_values": [-23.1, -15.9, -15.4]}, {"atom": "H232", "isotope": "H-1", "isotropic": 1.1, "principal_values": [-9.7, -8.4, 21.4]}], "localised_orbitals": [{"eV": 1.13, "spin": "down", "filling": 0.0, "share_on_the_near_atoms": 0.55, "largest_shares": {"Si102": 0.3, "H232": 0.07, "Ge101": 0.05}}], "included_correction_for_periodic_images_eV": 0.0, "near_atoms_angstrom": {"H232": [0.0, 0.0, 0.0], "Si115": [-1.09, -0.61, 0.88], "Si102": [1.37, 1.37, -0.77], "Si107": [2.66, -0.55, -0.7], "Si111": [-0.97, 1.17, 2.37], "Si108": [1.33, -2.5, -0.58], "Si104": [-2.81, -0.58, -0.69], "Si92": [-0.04, 1.35, -2.64], "Si116": [-0.06, -2.67, 1.37], "Si93": [-1.44, -0.56, -2.62], "O170": [0.56, 1.18, 2.91], "Si96": [-0.02, -2.43, -2.53], "O193": [2.84, -0.16, 2.5], "Si110": [-1.5, 3.27, 1.38], "Si155": [1.81, 0.41, 3.59], "O176": [0.61, -2.8, 2.88], "Si118": [3.91, -0.4, 1.26], "O227": [-2.02, 0.91, 3.59], "Ge101": [2.81, 3.27, -0.69], "Si154": [-3.59, 0.54, 3.79]}}, "change of HSE06's formation energy in a cell of twice the area, eV": 0.01, "higher_forms_without_the_electronic_search": {"r²SCAN": [{"eV_higher": 0.38, "net_spin_moment_mu_B": 1, "new_bonds_angstrom": {"Si103–H232": 1.49, "Si114–O176": 1.64}, "broken_bonds_angstrom": {"Si103–Si114": 3.66, "Si116–O176": 3.03}}, {"eV_higher": 0.47, "net_spin_moment_mu_B": 1, "new_bonds_angstrom": {"Si116–H232": 1.57}, "broken_bonds_angstrom": {"Si108–Si116": 3.39}}, {"eV_higher": 0.54, "net_spin_moment_mu_B": 1, "new_bonds_angstrom": {"Si108–H232": 1.61}}, {"eV_higher": 0.63, "net_spin_moment_mu_B": 1, "new_bonds_angstrom": {"Si103–Si116": 2.42, "Si103–H232": 1.51, "Si114–O176": 1.64}, "broken_bonds_angstrom": {"Si97–Si103": 2.88, "Si103–Si114": 3.27, "Si116–O176": 3.16}}, {"eV_higher": 0.69, "net_spin_moment_mu_B": 1, "new_bonds_angstrom": {"Si98–H232": 1.61}}, {"eV_higher": 0.73, "net_spin_moment_mu_B": 1, "new_bonds_angstrom": {"Si103–H232": 1.72}}, {"eV_higher": 0.93, "net_spin_moment_mu_B": 1, "new_bonds_angstrom": {"Si103–H232": 1.83, "Si114–H232": 1.53}, "broken_bonds_angstrom": {"Si103–Si114": 3.33}}]}}, {"charge": "−1", "formation_energy_eV": {"HSE06": 1.8, "HISS": 2.09, "r²SCAN": 1.61}, "in_HSE06": {"net_spin_moment_mu_B": 0, "atoms": [{"atom": "H232", "bonds_angstrom": {"Si115": 1.5}, "iao_charge": -0.1}, {"atom": "Si102", "bonds_angstrom": {"Si107": 2.371, "Si92": 2.376, "Ge101": 2.412}, "bond_angles_degrees": [98.8, 98.8, 104.3], "iao_charge": -0.24, "iao_charge_in_the_clean_stack": -0.04}, {"atom": "Si111", "bonds_angstrom": {"O170": 1.631, "O227": 1.655, "Si115": 2.326, "Si110": 2.352}, "bond_angles_degrees": [105.0, 106.2, 106.4, 110.2, 112.6, 115.7], "iao_charge": 1.06, "iao_charge_in_the_clean_stack": 0.55}, {"atom": "Si115", "bonds_angstrom": {"H232": 1.5, "Si111": 2.326, "Si104": 2.332, "Si116": 2.356}, "bond_angles_degrees": [91.1, 91.9, 108.9, 115.5, 119.6, 120.2], "iao_charge": -0.03, "iao_charge_in_the_clean_stack": 0.5}, {"atom": "O227", "bonds_angstrom": {"Si154": 1.612, "Si111": 1.655}, "bond_angles_degrees": [143.7], "iao_charge": -0.92, "iao_charge_in_the_clean_stack": -0.9}], "new_bonds_angstrom": {"Si111–O227": 1.65, "Si115–H232": 1.5}, "broken_bonds_angstrom": {"Si102–Si111": 3.36, "Si115–O227": 3.18}, "largest_move_of_a_host_atom_angstrom": {"within 5 Å": 1.28, "beyond": 0.79}, "included_correction_for_periodic_images_eV": 0.03, "near_atoms_angstrom": {"H232": [-0.08, -0.43, -0.34], "Si115": [-1.05, -0.64, 0.78], "Si102": [1.13, 1.47, -0.42], "Si107": [2.54, -0.41, -0.67], "Si111": [-0.89, 1.17, 2.25], "Si108": [1.35, -2.46, -0.56], "Si92": [0.01, 1.36, -2.52], "Si104": [-2.85, -0.57, -0.69], "Si93": [-1.44, -0.52, -2.6], "Si116": [-0.06, -2.7, 1.36], "O170": [0.57, 1.18, 2.97], "Si96": [-0.03, -2.41, -2.5], "Si110": [-1.47, 3.26, 1.35], "O193": [2.87, -0.17, 2.53], "Si155": [1.83, 0.4, 3.6], "O227": [-1.99, 0.85, 3.44], "O176": [0.59, -2.81, 2.89], "Si118": [3.88, -0.38, 1.24], "Ge101": [2.77, 3.21, -0.71], "Si154": [-3.54, 0.52, 3.72]}}, "change of HSE06's formation energy in a cell of twice the area, eV": 0.03, "higher_forms_without_the_electronic_search": {"HSE06": [{"eV_higher": 0.18, "net_spin_moment_mu_B": 0, "new_bonds_angstrom": {"Si108–H232": 1.66}}], "r²SCAN": [{"eV_higher": 0.15, "net_spin_moment_mu_B": 0, "new_bonds_angstrom": {"Si108–H232": 1.65}}, {"eV_higher": 0.2, "net_spin_moment_mu_B": 0, "new_bonds_angstrom": {"Si116–H232": 1.77}}, {"eV_higher": 0.3, "net_spin_moment_mu_B": 0, "new_bonds_angstrom": {"Si98–H232": 1.66}}, {"eV_higher": 0.36, "net_spin_moment_mu_B": 0, "new_bonds_angstrom": {"Si114–H232": 1.77}}, {"eV_higher": 0.92, "net_spin_moment_mu_B": 0, "new_bonds_angstrom": {"Si116–H232": 1.48}, "broken_bonds_angstrom": {"Si108–Si116": 3.96}}, {"eV_higher": 1.0, "net_spin_moment_mu_B": 0, "new_bonds_angstrom": {"Si103–H232": 1.49}, "broken_bonds_angstrom": {"Si103–Ge105": 3.76}}]}}], "agreement_of_the_functionals": {"formation_energies_of_one_sign": "3 of 3"}, "run_times": ["r²SCAN relaxation in our DFT code, 44 runs (231 to 232 atoms): 51 to 818 s each on 16 vCPUs (AMD EPYC, AMD EPYC 9755, Intel Xeon, Intel Xeon 6975P-C).", "search of the defect's forms with the learned potential PET-MAD, 2 runs (232 atoms): 449 to 468 s each on 16 vCPUs (AMD EPYC).", "r²SCAN single point with a search for lower states in our DFT code, 6 runs (231 to 232 atoms): 112 to 649 s each on 16 vCPUs (AMD EPYC, Intel Xeon).", "r²SCAN rough single points on the proposed forms in our DFT code, 8 runs (232 atoms): 77 to 152 s each on 16 vCPUs (AMD EPYC, AMD EPYC 9755, Intel Xeon, Intel Xeon 6975P-C).", "relaxations with a learned potential, and not DFT, 6 runs (232 atoms): 6 to 16 s each on one shared H100.", "HSE06 relaxation in our DFT code, 7 runs (231 to 232 atoms): 279 to 1,302 s each on 16 vCPUs (AMD EPYC, Intel Xeon).", "HSE06 single point with a search for lower states in our DFT code (231 atoms): 31 s on one H200.", "HSE06 single point with a search for lower states in our DFT code, 7 runs (232 atoms): 33 to 36 s each on one H100.", "HISS single point with a search for lower states in our DFT code, 3 runs (232 atoms): 47 s each on one H100.", "HISS single point with a search for lower states in our DFT code (231 atoms): 48 s on one H200.", "TASK single point with a search for lower states in our DFT code, 3 runs (232 atoms): 12 to 14 s each on one H100.", "TASK single point with a search for lower states in our DFT code (231 atoms): 124 s on 16 vCPUs (AMD EPYC).", "r²SCAN relaxation in our DFT code (231 atoms): 12 s on one H100.", "HSE06 relaxation in our DFT code (462 atoms): 39 s on one H200.", "HSE06 relaxation in our DFT code, 3 runs (463 atoms): 35 to 98 s each on one H100."]}